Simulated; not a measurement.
{"formula": "KTaOI4", "space_group": "C2", "property": "spin–orbit splittings at the band edges", "method": {"name": "r²SCAN with spin–orbit coupling", "program": "dft", "known_error": "In our tests on 11 semiconductors with no atom heavier than tellurium, r²SCAN's split-off energies were typically 5% under the measured ones (in Carrier and Wei, arXiv:cond-mat/0403409), while its gaps are usually too narrow, and its spin splittings have had only one test against measurement (Sakano et al., arXiv:1205.3005)."}, "notes": ["The bands, and so the gap, were made self-consistent with spin–orbit coupling, with no atom moved.", "Coordinates of k are in the reciprocal axes of the conventional cell.", "The remaining notes are on the crystal's structure and ground state.", "The gap of a halide in r²SCAN+rVV10 is typically 25 to 35% too narrow, by our tests."], "structure": {"cell": {"a": 14.597, "b": 3.963, "c": 8.162, "beta": 106.59}, "sites": [["K", "2a", 0, 0, 0], ["Ta", "2b", 0, 0.457, 0.5], ["O", "2b", 0, 0.995, 0.5], ["I", "4c", 0.14, 0.5017, 0.3326], ["I", "4c", 0.1434, 0.5007, 0.8087]], "relaxed_in": "r²SCAN+rVV10", "starting_structure": "a calculated one from the Alexandria database"}, "values": {"r²SCAN_gap_without_the_coupling_eV": 1.13, "r²SCAN_gap_with_the_coupling_eV": 1.05, "valence_top_at": "near k = (0.83, 0, −0.25)", "conduction_bottom_at": "near k = (0.08, 0, 0.02)", "valence_spin_splitting_meV": 28, "conduction_spin_splitting_meV": 14, "conduction_spin_splitting_coefficient_α_eV_Å": 0.16}, "ground_state": {"method": "r²SCAN+rVV10", "program": "dft", "energy_above_hull_meV_per_atom": 19, "magnetic_order": "none"}, "notes_on_the_results": {"notes": ["Without the coupling, neither edge is a threefold level that lies clear of the other bands, so no split-off energy is given.", "Spins at the valence edge: the band's two branches lie 28 meV apart. The edge lies 0.193 Å⁻¹ from the zone-boundary point k = (1, 0, −0.5), where time reversal makes them meet, and 15 meV higher than the band there. Near that point they part by 2αk, with α of 0.35 eV Å roughly along [1 0 1] and 0.05 across it. But the edge lies in a direction in which they part far less, so it has been moved by something else, and no linear coefficient describes it.", "Spins at the conduction edge: the band's two branches lie 14 meV apart. The edge lies 0.045 Å⁻¹ from Γ, where time reversal makes them meet, and 4.0 meV lower than the band there. Near Γ they part by 2αk, with a linear coefficient α of 0.16 eV Å roughly along [2 0 3], 0.06 along [1 0 −3], and next to nothing at right angles to both. The spins mix Rashba's pattern with a radial one. Their component along any one axis makes up at most 87% of their squared length, with each direction of k weighted by its splitting squared. Rashba's pattern makes up 73% of the spins' squared length, with the same weights."]}, "run_times": {"this_property": ["r²SCAN single point, 2 runs (7 atoms): 10 s (36 k-points) and 28 s (200 k-points) on 4 vCPUs (Intel Xeon).", "r²SCAN single point with band energies, 2 runs (7 atoms, 36 k-points): 14 s (bands at 99 k-points) and 19 s (bands at 40 k-points) on 4 vCPUs.", "r²SCAN+SOC single point with band energies (7 atoms, 36 k-points, with a search for the band edges over many further k-points): 40 s on 16 vCPUs (Intel Xeon).", "Together these used 15 vCPU-minutes."]}}